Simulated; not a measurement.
{"formula": "ErRe2", "space_group": "P6_3/mmc", "property": "electric field gradients and quadrupole couplings", "method": {"name": "r²SCAN", "program": "our DFT code", "known_error": "In our tests on 74 crystals, 83 quadrupole couplings of various elements lay typically 10% from the measured ones, and within 25% four times in five, though small ones can be far off."}, "notes": ["The gradients are for atoms at rest. Vzz is the tensor's principal value of largest size. A coupling is the size of eQVzz/h, for the isotope's tabulated quadrupole moment Q (Stone, IAEA, INDC(NDS)-0833, 2021). A site's number counts its element's sites in the structure's order. The gradients are calculated with harder PAW data than usual, which can change the gradients at elements other than Re by about a tenth.", "Spin–orbit coupling is left out, which can move the gradients at and beside Re. In our tests it moved some heavy elements' by next to nothing, and Bi's in Bi₂Se₃ by over half.", "In our tests on five metals of lanthanides with 4f in the core, each relaxed in both codes, our DFT code's and VASP's gradients at atoms other than the lanthanide and Pt differed by up to a quarter, and small ones and their asymmetries by more.", "Any hyperfine field from the 4f moments of Er is left out.", "The remaining notes are on the crystal's structure and ground state.", "Er is calculated as trivalent, with its 4f electrons held in the core, so their moment and levels are left out. Its PAW file is pslibrary's, regenerated with an added f projector that was set by agreement with VASP.", "The ground state's values with spin–orbit coupling are our DFT code's without it, plus the changes that VASP finds in r²SCAN, since our DFT code can't add it with our PAW files that hold 4f electrons in the core."], "values": {"sites": {"Er": {"Vzz_1e21_V_per_m2": null}, "Re1": {"Vzz_1e21_V_per_m2": -30.6, "asymmetry": 0.0, "Vzz_axis": "along c", "isotope": "187Re", "quadrupole_coupling_size_MHz": 1436, "highest_NQR_line_MHz": 431}, "Re2": {"Vzz_1e21_V_per_m2": -18.7, "asymmetry": 0.51, "Vzz_axis": "at right angles to c", "isotope": "187Re", "quadrupole_coupling_size_MHz": 876, "highest_NQR_line_MHz": 251}}}, "structure": {"cell": {"a": 5.371, "c": 8.753}, "sites": [["Er", "4f", "1/3", "2/3", 0.0617], ["Re", "2a", 0, 0, 0], ["Re", "6h", 0.829, 0.658, 0.25]], "relaxed_in": "r²SCAN", "starting_structure": "a calculated one from the Materials Project"}, "ground_state": {"method": "r²SCAN", "program": "our DFT code", "energy_above_hull_meV_per_atom": 0, "magnetic_order_without_4f_moments": "none"}, "notes_on_the_results": {"notes": ["In 10²¹ V/m², Vzz comes out as +1.02 (asymmetry 0.00) at Er. That isn't given as a value, since the 4f electrons are frozen as a round shell, which leaves out their own gradient.", "By Löwdin's projections, Re1's d orbitals hold 5.96 electrons, and dxy + dx²−y² − (dxz + dyz)/2 − dz² is +0.09, with z along the axis of Vzz; Re2's d orbitals hold 5.95 electrons, and dxy + dx²−y² − (dxz + dyz)/2 − dz² is +0.15, with z along the axis of Vzz. These counts move charge from anions to cations, so they compare only between sites with like neighbours, and to about 0.03 electron. A positive imbalance makes Vzz more positive, but uneven p orbitals, which aren't counted, often outweigh it."]}, "run_times": {"this_property": ["Our DFT code, r²SCAN single point with electric field gradients (12 atoms, 1,152 k-points, 800 eV cutoff): 31 s on 16 vCPUs (AMD EPYC).", "Our DFT code, r²SCAN single point with electric field gradients (12 atoms, 486 k-points, 800 eV cutoff): 67 s on 4 vCPUs (AMD EPYC).", "Our DFT code, r²SCAN single point (12 atoms, 486 k-points): 28 s on 4 vCPUs (AMD EPYC).", "Together these used 15 vCPU-minutes."]}}